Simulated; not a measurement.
{"title": "First ligand exchange, on α-cristobalite SiO₂(101) with 4.9 single silanols per nm²: ReF₆ binds at O–H and loses F as HF", "sort": "first ligand exchange", "process": "Steps of this sort occur in a precursor's half-cycle of atomic layer deposition. These molecules and this surface are one of many combinations that were calculated for comparison, and need not be a working process.", "equation": "O–H* + ReF₆ → O–ReF₅* + HF", "notation": "A star marks what is bound to the surface.", "surface": "α-cristobalite SiO₂(101) with 4.9 single silanols per nm²", "molecules": ["ReF₆, rhenium hexafluoride", "HF, hydrogen fluoride"], "series": [{"series": "on α-cristobalite SiO₂(101) with 4.9 single silanols per nm²: MF₆ binds at O–H and loses F as HF", "what_changes": "the central atom M", "here": "Re"}], "method": {"slab": "The slab was cut from the bulk crystal, with two sheets of tetrahedra. Its lowest layers are held at the bulk's places, and their cut bonds are capped with H. Its top was annealed with the learned potential PET-MAD-S 1.6, and r²SCAN+rVV10 then chose among several forms. The cell has r²SCAN+rVV10's own lattice constants. For this record DFT relaxed all but the 40 held atoms of the slab's 112 (Si₃₂H₁₆O₆₄), in a periodic cell of 12.86 by 12.86 Å at 99° (1.63 nm²) that is 25 Å high.", "dft": "Plane-wave PAW DFT in our DFT code, with a cutoff of 570 eV (around which the plane waves fade out), the Γ point alone, Gaussian smearing of 0.01 eV and a dipole correction. Each gas is one molecule in a box, at the same cutoff. Structures were converged on r²SCAN+rVV10's own forces, to 0.03 eV/Å unless a doubt says otherwise, by our optimiser, in which a learned potential only chooses the next point. Each energy is then a single point with a search for lower electronic states, magnetic ones included. The values in HSE06-D3(BJ), rev-vdW-DF2 and RPBE are such single points on r²SCAN+rVV10's structures, and not those methods' own minima or saddles. RPBE has no dispersion term, so can put a state that dispersion binds, as it does a large adsorbed molecule, far too high.", "search": "Paths were searched with the potential PET-MAD (PET-MAD-S 1.6, learned from r²SCAN without spin), with D3(BJ) added. From 16 choices of reacting atoms it relaxed 216 poses with the bonds half made, tried to climb from 32 of them to saddles, and drove the bonds from 20 other starts, and found 46 paths, repeats included. The choices were of these sorts: at an OH bonded to one Si, with that group's own hydrogen; at an OH bonded to one Si, with the proton of a neighbour, an OH bonded to one Si; at an OH bonded to one Si, with that group's own hydrogen, from a start that also touches an OH bonded to one Si. A second learned potential made 178 further searches for saddles and relaxed 200 poses of the adsorbed gas. 10 of the lowest paths were then tried in DFT. The record gives one that runs downhill from the gas if there is one, and otherwise the lowest, preferring those without side reactions. Each saddle has a negative curvature in DFT, and was followed down on both sides. A lower path, or another reaction altogether, may exist. Any barrier between the gas and the path's start wasn't searched for in DFT.", "clusters": "A value “on a cluster” is the slab's in HSE06-D3(BJ), plus the named method's less HSE06-D3(BJ)'s on H8F6O2ReSi2, which is cut from each structure around the reacting atoms, with H on its 6 cut bonds. A gas is its own cluster. Those runs are our DFT code's, all-electron and scalar-relativistic, with the functionals in x2c-TZVPPall with added diffuse functions, and with no counterpoise correction. Whatever the cluster leaves out, such as most of a molecule's binding by dispersion, stays the hybrid's. As a test of the cut, the change from r²SCAN+rVV10 to HSE06-D3(BJ) in the barrier differs by 0.06 eV between cluster and slab, or 11% of that value.", "zero_point_terms": "They are harmonic, from the vibrations of 13 atoms at and around the reacting bonds, with all the others held. Each is for r²SCAN+rVV10's own states, and needn't suit a method whose value is between others.", "warnings": "The optimiser's points go through the program's interface for dynamics, which can warn of a trajectory's energy whenever the search jumps to an unrelated structure. A real change of electronic state at a given structure shows against its single point, and is then listed as a doubt."}, "known_errors": ["This sort of step missed our check against measurements. Against 4 measured apparent activation energies, of silanes with silica's OH and of water with Al–CH₃, with zero-point terms added, r²SCAN+rVV10 was off by 0.27 eV on average (31% of their mean size), and too low in 2. On the same structures the error was 0.26 eV (30%) in HSE06-D3(BJ), 0.28 eV (33%) in rev-vdW-DF2, 0.48 eV (56%) in RPBE. Of 5 differences over 0.3 eV between those cases, r²SCAN+rVV10 had the right sign in 3, and was off by 0.45 eV (55%) on average. One reference was measured in supercritical CO₂, and one is our slope through two measured rates. No barrier of a metal precursor, or on a nitride, was checked. As a rough test of energies, one molecule's ligand exchanges in r²SCAN+rVV10 released this share of a whole cycle's measured heat, which includes the film's condensation: 72% for Al₂O₃.", "In 97 random steps of this kind, searched with one potential, a second search with twice the tries found a path more than 0.1 eV lower, or one with no barrier, in 16, where barriers averaged 0.9 eV. Three slower ones hadn't ended, and neither search can find a mechanism that wasn't among its routes.", "On our structures, mostly of non-metals, VASP's single points repeated 133 of r²SCAN+rVV10's barriers to 0.008 eV on average (1% of their mean size), and 159 reaction energies to 0.012 eV (1%). A finer k-mesh moved such values by under 0.01 eV on average (under 1%), and by 0.17 eV at most.", "Energies are electronic ones, extrapolated to no smearing, with no zero-point, thermal or entropy terms and no spin–orbit coupling. They hold for this slab and coverage, and the slab's size wasn't varied for this case."], "reacting_bonds": {"site_and_mechanism": "at an OH bonded to one Si, with the proton of a neighbour, an OH bonded to one Si", "bonds_to_form": ["H101–F115", "Re113–O105"], "bonds_to_break": ["O97–H101"], "pairs_that_the_search_drew_together": ["H109–O97"], "bonds_free_to_break_or_stay": ["Re113–F115", "O105–H109"]}, "outcome": "One saddle was found on the path.", "values": [{"quantity": "barrier", "definition": "The energy of the saddle less that of the adsorbed complex. The path itself starts 0.13 eV above the latter, and no barrier between those two was calculated.", "eV": {"r²SCAN+rVV10": 0.58, "HSE06-D3(BJ)": 0.68, "rev-vdW-DF2": 0.68, "RPBE": 1.17, "ωB97M-V on a cluster": 0.61}, "agreement": "The slab's 3 methods with dispersion span 0.10 eV, or 17% of r²SCAN+rVV10's value.", "zero_point_term_to_add_eV": {"r²SCAN+rVV10": -0.05}}, {"quantity": "saddle's energy from the gas", "definition": "The energy of the saddle less that of the reactants apart. It's negative where the saddle lies below the gas's level.", "eV": {"r²SCAN+rVV10": 0.2, "HSE06-D3(BJ)": 0.32, "rev-vdW-DF2": 0.41, "RPBE": 1.4, "ωB97M-V on a cluster": 0.26}, "agreement": "The slab's 3 methods with dispersion agree on the sign, and span 0.21 eV, or 105% of r²SCAN+rVV10's value. RPBE, without dispersion, has the same sign as r²SCAN+rVV10.", "zero_point_term_to_add_eV": {"r²SCAN+rVV10": -0.04}}, {"quantity": "reverse barrier", "definition": "The energy of the saddle less that of the path's end.", "eV": {"r²SCAN+rVV10": 0.53, "HSE06-D3(BJ)": 0.62, "rev-vdW-DF2": 0.5, "RPBE": 0.71, "ωB97M-V on a cluster": 0.58}, "agreement": "The slab's 3 methods with dispersion span 0.12 eV, or 23% of r²SCAN+rVV10's value.", "zero_point_term_to_add_eV": {"r²SCAN+rVV10": -0.08}}, {"quantity": "largest rise", "definition": "Each method's own largest rise from one state to a later one, between the reactants and the products, among the states that it calculated. In r²SCAN+rVV10 it's from the adsorbed complex to the saddle.", "eV": {"r²SCAN+rVV10": 0.58, "HSE06-D3(BJ)": 0.68, "rev-vdW-DF2": 0.68, "RPBE": 1.4, "ωB97M-V on a cluster": 0.61}, "agreement": "The slab's 3 methods with dispersion span 0.10 eV, or 17% of r²SCAN+rVV10's value.", "zero_point_term_to_add_eV": {"r²SCAN+rVV10": -0.05}}, {"quantity": "adsorption energy", "definition": "The energy of the adsorbed complex less that of the reactants apart. It's negative where the gas binds, before it reacts. Only places near the reacting sites were searched.", "eV": {"r²SCAN+rVV10": -0.39, "HSE06-D3(BJ)": -0.36, "rev-vdW-DF2": -0.27, "RPBE": 0.23, "ωB97M-V on a cluster": -0.35}, "agreement": "The slab's 3 methods with dispersion agree on the sign, and span 0.12 eV, or 31% of r²SCAN+rVV10's value. RPBE, without dispersion, has the opposite sign to r²SCAN+rVV10.", "zero_point_term_to_add_eV": {"r²SCAN+rVV10": 0.01}}, {"quantity": "reaction energy", "definition": "The energy of the products apart less that of the reactants apart. It's negative where the step releases energy. The surface after was relaxed from this path's end, and may not be in its lowest form.", "eV": {"r²SCAN+rVV10": -0.33, "HSE06-D3(BJ)": -0.52, "rev-vdW-DF2": -0.28, "RPBE": 0.01, "ωB97M-V on a cluster": -0.47}, "agreement": "The slab's 3 methods with dispersion agree on the sign, and span 0.24 eV, or 73% of r²SCAN+rVV10's value.", "zero_point_term_to_add_eV": {"r²SCAN+rVV10": -0.06}}, {"quantity": "reaction energy to the lowest product found", "definition": "The same equation's energy, to the lowest product of a separate search over sites and conformers, which a learned potential proposed and DFT relaxed. No path to that product was calculated. This case's series take this value. Its route or site, before it relaxed: at an OH bonded to one Si, with that group's own hydrogen. In it O98 is bonded to Si74 and Re113; Re113 is bonded to O98, F114, F119, F118, F117 and F116.", "eV": {"r²SCAN+rVV10": -0.41, "HSE06-D3(BJ)": -0.59, "rev-vdW-DF2": -0.35, "RPBE": -0.07}, "agreement": "The slab's 3 methods with dispersion agree on the sign, and span 0.24 eV, or 59% of r²SCAN+rVV10's value. RPBE, without dispersion, has the same sign as r²SCAN+rVV10."}, {"quantity": "reaction energy before anything leaves", "definition": "The energy of the path's end less that of the reactants apart.", "eV": {"r²SCAN+rVV10": -0.33, "HSE06-D3(BJ)": -0.3, "rev-vdW-DF2": -0.09, "RPBE": 0.69, "ωB97M-V on a cluster": -0.32}, "agreement": "The slab's 3 methods with dispersion agree on the sign, and span 0.24 eV, or 73% of r²SCAN+rVV10's value. RPBE, without dispersion, has the opposite sign to r²SCAN+rVV10.", "zero_point_term_to_add_eV": {"r²SCAN+rVV10": 0.04}}, {"quantity": "desorption energy of what leaves", "definition": "The energy of the products apart less that of the path's end. It includes the surface's relaxation afterwards, and no barrier to it was searched for.", "eV": {"r²SCAN+rVV10": 0.0, "HSE06-D3(BJ)": -0.22, "rev-vdW-DF2": -0.19, "RPBE": -0.68, "ωB97M-V on a cluster": -0.15}, "agreement": "The slab's 3 methods with dispersion span 0.22 eV.", "zero_point_term_to_add_eV": {"r²SCAN+rVV10": -0.1}}], "rate_constants": {"about": "log₁₀ of rates in s⁻¹ over one saddle at one site, by harmonic transition-state theory. Each takes its method's energies, and r²SCAN+rVV10's quantum vibrations of the atoms that the zero-point terms cover, with those under 50 cm⁻¹ raised to that. The spread is that of the methods with dispersion. It isn't the whole error, since tunnelling, other paths, anharmonic motion and the other atoms' entropy are left out. None is given where a barrier is too low for the theory, or from a molecule that the method binds by under 3kT. They haven't been checked against measurements, and aren't rates of growth or etching.", "tables": [{"of": "From the gas over the saddle. It's for a free site and an ideal gas at 1 Torr, and holds while adsorbed molecules mostly desorb again. None is given where they would mostly fill the site.", "rates": [{"celsius": 100, "log10_per_second": {"r²SCAN+rVV10": -2.5, "HSE06-D3(BJ)": -4.2, "rev-vdW-DF2": -5.4, "RPBE": -18.8, "ωB97M-V on a cluster": -3.4}, "spread_in_decades": 2.9}, {"celsius": 200, "log10_per_second": {"r²SCAN+rVV10": -2.1, "HSE06-D3(BJ)": -3.4, "rev-vdW-DF2": -4.3, "RPBE": -14.9, "ωB97M-V on a cluster": -2.8}, "spread_in_decades": 2.2}, {"celsius": 300, "log10_per_second": {"r²SCAN+rVV10": -1.7, "HSE06-D3(BJ)": -2.8, "rev-vdW-DF2": -3.6, "RPBE": -12.3, "ωB97M-V on a cluster": -2.3}, "spread_in_decades": 1.9}, {"celsius": 400, "log10_per_second": {"r²SCAN+rVV10": -1.5, "HSE06-D3(BJ)": -2.4, "rev-vdW-DF2": -3.1, "RPBE": -10.5, "ωB97M-V on a cluster": -2.0}, "spread_in_decades": 1.6}]}, {"of": "From the adsorbed complex over the saddle. The molecule can desorb instead, so this doesn't rank gases by how readily they react.", "rates": [{"celsius": 100, "log10_per_second": {"r²SCAN+rVV10": 4.1, "HSE06-D3(BJ)": 2.9, "rev-vdW-DF2": 2.8, "RPBE": null, "ωB97M-V on a cluster": 3.7}, "spread_in_decades": 1.3}, {"celsius": 200, "log10_per_second": {"r²SCAN+rVV10": 5.5, "HSE06-D3(BJ)": 4.5, "rev-vdW-DF2": 4.5, "RPBE": null, "ωB97M-V on a cluster": 5.2}, "spread_in_decades": 1.0}, {"celsius": 300, "log10_per_second": {"r²SCAN+rVV10": 6.4, "HSE06-D3(BJ)": 5.6, "rev-vdW-DF2": 5.5, "RPBE": null, "ωB97M-V on a cluster": 6.1}, "spread_in_decades": 0.9}, {"celsius": 400, "log10_per_second": {"r²SCAN+rVV10": 7.0, "HSE06-D3(BJ)": 6.3, "rev-vdW-DF2": 6.3, "RPBE": null, "ωB97M-V on a cluster": 6.8}, "spread_in_decades": 0.7}]}]}, "states": {"about": "All of these are r²SCAN+rVV10's, unless a key names another method. An atom's number is its place in the cell, and a bonded neighbour is any atom within about 1.3 times the sum of the covalent radii, which at a saddle can be a mere contact. Energies count from the surface before the step, with any arriving gas far away. An imaginary wavenumber is from DFT's curvature along a direction that the optimiser's model gave, so its size is a lower limit. Stiff vibrations are the harmonic ones above 1300 cm⁻¹, of the atoms around the reacting bonds alone. Atoms' moments are Hirshfeld's. A slab's gap and edges are those of the whole thin slab at its k-points, surface states and underside included, so they aren't the material's own. Where a molecule has no bound empty level, its LUMO is a state of its box. The dipole is the whole cell's, and is positive where its positive end is on top.", "in_order": [{"state": "the surface before the step", "is": "a minimum", "lengths_Å": {"O97–H101": 0.97, "H109–O97": 2.55, "O105–H109": 0.96}, "stiff_vibrations_per_cm": [3724, 3803], "bonded_neighbours_Å": {"O97": "H101 0.97, Si73 1.63", "H101": "O97 0.97", "O105": "H109 0.96, Si81 1.63", "H109": "O105 0.96"}, "bader_charges_e": {"O97": -1.46, "H101": 0.62, "O105": -1.45, "H109": 0.62}, "gap_eV": {"r²SCAN+rVV10": 6.72, "HSE06-D3(BJ)": 7.77}, "band_edges_from_the_vacuum_eV": {"r²SCAN+rVV10": {"highest_filled": -8.31, "lowest_empty": -1.59}, "HSE06-D3(BJ)": {"highest_filled": -9.17, "lowest_empty": -1.4}}, "dipole_e_Å": -0.08}, {"state": "the arriving gas", "is": "a molecule of ReF₆", "lengths_Å": {"Re113–F115": 1.84}, "bonded_neighbours_Å": {"Re113": "F119 1.84, F118 1.84, F115 1.84, F114 1.84, F116 1.84, F117 1.84", "F115": "Re113 1.84"}, "bader_charges_e": {"Re113": 3.26, "F115": -0.54}, "moments_muB": {"molecule": 1.0, "Re113": 0.71}, "homo_lumo_gap_eV": {"r²SCAN+rVV10": 0.59, "HSE06-D3(BJ)": 2.06}}, {"state": "the adsorbed complex", "is": "a minimum off the path, the lowest that was found with the gas whole, which may lie at another site", "energy_eV": -0.39, "lengths_Å": {"Re113–F115": 1.86, "F115–H109": 2.16, "F117–Si76": 3.26}, "stiff_vibrations_per_cm": [3749, 3833], "bonded_neighbours_Å": {"Si76": "O65 1.61, O70 1.61, O52 1.63, O100 1.63", "H109": "O105 0.96", "Re113": "F119 1.82, F116 1.83, F117 1.83, F118 1.84, F114 1.85, F115 1.86", "F115": "Re113 1.86", "F117": "Re113 1.83"}, "bader_charges_e": {"Si76": 3.35, "H109": 0.63, "Re113": 3.26, "F115": -0.59, "F117": -0.54, "sum over the atoms from the gas": -0.03}, "moments_muB": {"cell": 1.0, "Re113": 0.71}, "gap_eV": {"r²SCAN+rVV10": 0.59, "HSE06-D3(BJ)": 2.04}, "dipole_e_Å": -0.03}, {"state": "the path's start", "is": "a minimum", "energy_eV": -0.26, "lengths_Å": {"H101–F115": 3.07, "Re113–O105": 2.15, "O97–H101": 0.96, "H109–O97": 2.02, "Re113–F115": 1.86, "O105–H109": 0.98}}, {"state": "the saddle", "is": "a saddle", "energy_eV": 0.2, "lengths_Å": {"H101–F115": 1.76, "Re113–O105": 1.98, "O97–H101": 0.99, "H109–O97": 1.14, "Re113–F115": 1.96, "O105–H109": 1.35}, "angles_deg": {"O97–H101–F115": 132, "Re113–F115–H101": 119, "F115–Re113–O105": 85, "H109–O105–Re113": 109}, "imaginary_wavenumber_per_cm": 390, "stiff_vibrations_per_cm": [1749, 3435], "bonded_neighbours_Å": {"O97": "H101 0.99, H109 1.14, Si73 1.71", "H101": "O97 0.99", "O105": "Si81 1.67, Re113 1.98", "H109": "O97 1.14", "Re113": "F119 1.84, F117 1.84, F118 1.89, F116 1.91, F114 1.91, F115 1.96, O105 1.98", "F115": "Re113 1.96"}, "bader_charges_e": {"O97": -1.42, "H101": 0.69, "O105": -1.38, "H109": 0.67, "Re113": 3.21, "F115": -0.64}, "moments_muB": {"cell": 1.0, "Re113": 0.72}, "gap_eV": {"r²SCAN+rVV10": 0.71, "HSE06-D3(BJ)": 2.15}, "dipole_e_Å": -0.74}, {"state": "the path's end", "is": "a minimum", "energy_eV": -0.33, "lengths_Å": {"H101–F115": 1.0, "Re113–O105": 1.85, "O97–H101": 1.44, "H109–O97": 0.97, "Re113–F115": 2.27, "O105–H109": 3.51}, "stiff_vibrations_per_cm": [1309, 2555, 3711], "bonded_neighbours_Å": {"O97": "H109 0.97, Si73 1.66", "H101": "F115 1.00", "O105": "Si81 1.63, Re113 1.85", "H109": "O97 0.97", "Re113": "F119 1.83, F118 1.86, F117 1.86, F116 1.88, F114 1.93, F115 2.27, O105 1.85", "F115": "H101 1.00, Re113 2.27"}, "bader_charges_e": {"O97": -1.43, "H101": 0.74, "O105": -1.29, "H109": 0.64, "Re113": 3.21, "F115": -0.71}, "moments_muB": {"cell": 1.0, "Re113": 0.71}, "gap_eV": {"r²SCAN+rVV10": 0.9, "HSE06-D3(BJ)": 2.3}, "dipole_e_Å": -0.64}, {"state": "the surface after the step", "is": "a minimum", "lengths_Å": {"Re113–O105": 1.78, "H109–O97": 0.96, "O105–H109": 3.34}, "stiff_vibrations_per_cm": [3758], "bonded_neighbours_Å": {"O97": "H109 0.96, Si73 1.62", "O105": "Si81 1.69, Re113 1.78", "H109": "O97 0.96", "Re113": "O105 1.78, F117 1.82, F119 1.84, F118 1.85, F116 1.89, F114 1.91"}, "bader_charges_e": {"O97": -1.47, "O105": -1.18, "H109": 0.64, "Re113": 3.2}, "moments_muB": {"cell": 1.0, "Re113": 0.73}, "gap_eV": {"r²SCAN+rVV10": 0.9, "HSE06-D3(BJ)": 2.38}, "band_edges_from_the_vacuum_eV": {"r²SCAN+rVV10": {"highest_filled": -7.39, "lowest_empty": -6.49}, "HSE06-D3(BJ)": {"highest_filled": -8.65, "lowest_empty": -6.27}}, "dipole_e_Å": -0.32}, {"state": "the leaving gas", "is": "a molecule of HF", "lengths_Å": {"H101–F115": 0.92}, "stiff_vibrations_per_cm": [4091], "bonded_neighbours_Å": {"H101": "F115 0.92", "F115": "H101 0.92"}, "bader_charges_e": {"H101": 0.72, "F115": -0.72}, "homo_lumo_gap_eV": {"r²SCAN+rVV10": 9.74, "HSE06-D3(BJ)": 10.74}}]}, "structures": {"about": "Positions in Å of the reacting groups and the atoms that hold them, with the vacuum along +z. The slab is periodic in its plane, so two bonded atoms may be printed a cell apart. The minima and saddles are r²SCAN+rVV10's.", "the path's start": "Si73 4.91 7.46 12.35; Si81 5.10 12.21 12.70; O97 5.01 8.35 13.72; H101 4.89 7.93 14.58; O105 4.95 11.33 14.14; H109 4.99 10.35 14.05; Re113 4.27 11.94 16.08; F114 2.62 12.84 15.84; F115 5.26 10.39 16.38; F116 3.09 10.52 15.61; F117 3.63 11.88 17.80; F118 4.67 13.47 15.08; F119 5.74 12.68 16.93", "the saddle": "Si73 4.87 7.53 12.30; Si81 5.08 12.11 12.69; O97 4.96 8.56 13.66; H101 4.93 8.36 14.63; O105 4.91 11.02 13.94; H109 4.94 9.70 13.68; Re113 4.45 11.28 15.85; F114 2.97 12.44 15.52; F115 4.98 9.41 16.05; F116 2.95 10.19 15.43; F117 3.86 11.36 17.59; F118 5.16 13.01 15.50; F119 6.17 11.28 16.50", "the path's end": "Si73 4.89 7.39 12.35; Si81 5.18 12.31 12.76; O97 4.79 8.02 13.89; H101 5.49 8.81 14.87; O105 5.13 11.61 14.23; H109 3.90 8.33 14.13; Re113 4.56 11.29 15.96; F114 2.86 12.10 15.54; F115 5.78 9.41 15.62; F116 3.47 9.89 15.32; F117 3.85 10.81 17.61; F118 4.68 13.06 16.50; F119 6.21 11.37 16.73"}, "run_times": ["search for the step's paths with the learned potential PET-MAD and D3(BJ) (119 atoms): 3,678 s on 16 vCPUs (Intel Xeon).", "first guesses at the step's saddles with the learned potential PET-MAD and D3(BJ) (119 atoms): 381 s on 16 vCPUs (AMD EPYC).", "searches for saddles and their ends with a learned potential, and not DFT, 3 runs (119 atoms): 20 to 345 s each on one shared H100.", "turning groups about their bonds, with no energies: 2 s on 4 vCPUs (Intel Xeon).", "relaxations with a learned potential, and not DFT, 2 runs (117 to 119 atoms): 26 to 32 s each on one shared H100.", "checks of the proposed structures with the learned potential PET-MAD and D3(BJ), 2 runs (119 atoms): 49 to 334 s each on 8 vCPUs (AMD EPYC, Intel Xeon).", "r²SCAN+rVV10 relaxation in our DFT code, with the learned potential PET-MAD choosing the steps, 10 runs (112 to 119 atoms): 35 to 1,105 s each on 16 vCPUs (AMD EPYC, Intel Xeon).", "r²SCAN+rVV10 single point in our DFT code, with a search for lower electronic states, 13 runs (112 to 119 atoms): 46 to 551 s each on 16 vCPUs (AMD EPYC, AMD EPYC 9755, Intel Xeon).", "r²SCAN+rVV10 relaxation of a molecule in our DFT code, with the learned potential PET-MAD choosing the steps (7 atoms): 199 s on 16 vCPUs (AMD EPYC).", "r²SCAN+rVV10 single point of a molecule in our DFT code, with a search for lower electronic states (7 atoms): 60 s on 16 vCPUs (AMD EPYC 9755).", "r²SCAN+rVV10 search for saddles and their ends in our DFT code, with the learned potential PET-MAD choosing the steps (119 atoms): 4,881 s on 16 vCPUs (AMD EPYC).", "search for the lowest product with the learned potential PET-MAD and D3(BJ) (119 atoms): 630 s on 16 vCPUs (AMD EPYC).", "r²SCAN+rVV10 relaxation of a molecule in our DFT code, with the learned potential PET-MAD choosing the steps (2 atoms): 15 s on 8 vCPUs (AMD EPYC).", "r²SCAN+rVV10 single point of a molecule in our DFT code, with a search for lower electronic states (2 atoms): 16 s on 8 vCPUs (AMD EPYC).", "rev-vdW-DF2 single point in our DFT code, with a search for lower electronic states, 2 runs (112 to 117 atoms): 31 to 80 s each on 16 vCPUs (AMD EPYC).", "RPBE single point in our DFT code, with a search for lower electronic states, 2 runs (112 to 117 atoms): 26 to 59 s each on 16 vCPUs (AMD EPYC).", "HSE06-D3(BJ) single point in our DFT code, with a search for lower electronic states (117 atoms): 22 s on one H100.", "rev-vdW-DF2 single point of a molecule in our DFT code, with a search for lower electronic states (7 atoms): 23 s on 16 vCPUs (AMD EPYC).", "RPBE single point of a molecule in our DFT code, with a search for lower electronic states (7 atoms): 34 s on 16 vCPUs (AMD EPYC).", "HSE06-D3(BJ) single point of a molecule in our DFT code, with a search for lower electronic states (7 atoms): 13 s on one H100.", "rev-vdW-DF2 single point of a molecule in our DFT code, with a search for lower electronic states (2 atoms): 11 s on 8 vCPUs (AMD EPYC).", "RPBE single point of a molecule in our DFT code, with a search for lower electronic states (2 atoms): 8 s on 8 vCPUs (AMD EPYC).", "HSE06-D3(BJ) single point of a molecule in our DFT code, with a search for lower electronic states (2 atoms): 14 s on 8 vCPUs (AMD EPYC).", "HSE06-D3(BJ) single point in our DFT code, with a search for lower electronic states (112 atoms): 14 s on one H200.", "rev-vdW-DF2 single points on 4 structures in our DFT code, with a search for lower electronic states (119 atoms): 359 s on 16 vCPUs (AMD EPYC).", "RPBE single points on 4 structures in our DFT code, with a search for lower electronic states (119 atoms): 405 s on 16 vCPUs (Intel Xeon).", "HSE06-D3(BJ) single points on 4 structures in our DFT code, with a search for lower electronic states (119 atoms): 81 s on one H100.", "r²SCAN+rVV10 force constants by finite differences in our DFT code, 6 runs (7 to 119 atoms): 230 to 2,913 s each on 16 vCPUs (AMD EPYC, Intel Xeon).", "r²SCAN+rVV10 force constants by finite differences in our DFT code (2 atoms): 30 s on 8 vCPUs (AMD EPYC).", "single points of a molecule or a capped cluster in HSE06-D3(BJ), ωB97M-V, r²SCAN+rVV10, in a triple-zeta basis, in our DFT code, 7 runs (2 to 19 atoms): 4 to 189 s each on 8 vCPUs (AMD EPYC, Intel Xeon)."]}